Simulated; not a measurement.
{"formula": "Se2O2F2", "space_group": "C2", "property": "Raman spectrum", "method": {"name": "harmonic modes at Γ, from force constants by displacements in r²SCAN+rVV10, and Born charges and Raman tensors by perturbation theory in r²SCAN, with Placzek's formula for a powder's areas at 532 nm and 300 K, off resonance", "program": "The DFT code, with our own scripts for the modes, their symmetries and their areas", "known_error": "In our tests on 40 insulators, half of 110 measured Raman lines were met within 1.4%, and nine in ten within 7%; the line of largest area was the one that is measured strongest in 8 of 10 crystals (whose spectra we took from memory), and no efficiency was set against a measured one."}, "notes": ["Strongest means of largest area. Widths aren't calculated, and a narrow line may stand taller.", "Only a few kinds of bond are examined in naming a mode's motion, so it may also stretch others.", "Stability away from Γ wasn't calculated.", "The remaining notes are on the crystal's structure and ground state.", "The gap in r²SCAN+rVV10 is typically 20 to 30% too narrow, by our tests."], "caution": "Some of these results are doubtful; see the notes after them.", "values": {"lines_allowed_by_symmetry": 15, "strongest_line_cm-1": 250, "strongest_line_percent_of_area": 26, "strongest_line_efficiency_1e-9_per_cm_per_sr": 1900, "total_efficiency_1e-9_per_cm_per_sr": 7200, "lines": [{"frequency_cm-1": 79, "symmetry": "A", "area_percent_of_strongest": 10, "kinetic_energy_and_motion": "F 60%, O 33%; turns SeOF groups"}, {"frequency_cm-1": 122, "symmetry": "B", "area_percent_of_strongest": 39, "kinetic_energy_and_motion": "Se 53%, F 32%; shifts SeOF groups"}, {"frequency_cm-1": 124, "symmetry": "A", "area_percent_of_strongest": 67, "kinetic_energy_and_motion": "Se 71%, F 23%; shifts SeOF groups"}, {"frequency_cm-1": 162, "symmetry": "B", "area_percent_of_strongest": 2, "kinetic_energy_and_motion": "F 50%, O 45%; turns SeOF groups"}, {"frequency_cm-1": 167, "symmetry": "A", "area_percent_of_strongest": 22, "kinetic_energy_and_motion": "F 47%, O 35%, Se 19%; shifts SeOF groups"}, {"frequency_cm-1": 198, "symmetry": "B", "area_percent_of_strongest": 2, "kinetic_energy_and_motion": "F 78%, Se 17%; turns SeOF groups"}, {"frequency_cm-1": 214, "symmetry": "A", "area_percent_of_strongest": 48, "kinetic_energy_and_motion": "O 52%, Se 26%, F 22%; turns SeOF groups"}, {"frequency_cm-1": 250, "symmetry": "A", "area_percent_of_strongest": 100, "kinetic_energy_and_motion": "Se 67%, F 31%; turns SeOF groups"}, {"frequency_cm-1": 286, "symmetry": "B", "area_percent_of_strongest": 1, "kinetic_energy_and_motion": "O 45%, Se 43%; turns SeOF groups"}, {"frequency_cm-1": 388, "symmetry": "A", "area_percent_of_strongest": 6, "kinetic_energy_and_motion": "O 75%, F 16%; bends SeOF groups"}, {"frequency_cm-1": 399, "symmetry": "B", "area_percent_of_strongest": 8, "kinetic_energy_and_motion": "O 75%; bends SeOF groups"}, {"frequency_cm-1": 509, "symmetry": "B", "area_percent_of_strongest": 6, "kinetic_energy_and_motion": "F 82%; stretches Se–F"}, {"frequency_cm-1": 560, "symmetry": "A", "area_percent_of_strongest": 26, "kinetic_energy_and_motion": "F 84%, Se 16%; stretches Se–F"}, {"frequency_cm-1": 793, "symmetry": "A", "area_percent_of_strongest": 37, "kinetic_energy_and_motion": "O 83%, Se 17%; stretches Se–O"}, {"frequency_cm-1": 815, "symmetry": "B", "area_percent_of_strongest": 11, "kinetic_energy_and_motion": "O 83%; stretches Se–O"}], "optical_modes_by_where_symmetry_allows_them": {"Raman and infrared": "8A + 7B"}, "mean_electronic_permittivity": 4.05}, "structure": {"cell": {"a": 7.662, "b": 4.371, "c": 6.544, "beta": 121.02}, "sites": [["Se", "4c", 0.1921, 0, 0.1719], ["O", "4c", 0.2331, 0.3478, 0.1058], ["F", "4c", 0.1096, 0.1377, 0.3673]], "relaxed_in": "r²SCAN+rVV10", "starting_structure": "a calculated one from the Alexandria database"}, "ground_state": {"method": "r²SCAN+rVV10", "program": "dft", "energy_above_hull_meV_per_atom": 122, "magnetic_order": "none"}, "notes_on_the_results": {"notes": ["The line at 124 cm⁻¹ is 67% as strong as the strongest, so the calculation's error could make them change places.", "In the vibration at 250 cm⁻¹, with the largest move of an atom taken as 0.1 Å, the first-order changes of length include +0.14 Å for Se–Se (2.63 Å long).", "With a least direct gap of only 1.65 eV in r²SCAN+rVV10, the Raman strengths are rough, and in our test a gap of 1.2 eV gave ZnO the wrong strongest line. They grow fast as a gap narrows, so any error in the gap shows in them, and a laser of 2.33 eV that is near the real gap, or above it, gives other strengths, by resonance.", "Polar modes are given at their transverse frequencies, with only the Raman area that is scattered within about 15 cm⁻¹ of those. Their longitudinal and oblique waves scatter at other frequencies, up to 883 cm⁻¹, and are left out of the lines, the total and the shares."]}, "run_times": {"this_property": ["r²SCAN+rVV10 finite-difference Γ-point phonons with their ground state (6 atoms, 144 k-points): 58 s on 16 vCPUs (Intel Xeon).", "r²SCAN DFPT permittivity and Born charges with their ground state (6 atoms, 144 k-points, further k-points of its own for the field's response): 26 s on 16 vCPUs (Intel Xeon).", "r²SCAN DFPT Raman tensors and χ⁽²⁾ with their ground state (6 atoms, 144 k-points, 320-point k-mesh for the density and further k-points of its own for the field's response): 1.8 min on 16 vCPUs (Intel Xeon).", "Together these used 51 vCPU-minutes."]}}